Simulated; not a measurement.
{"formula": "Tl4ICl3", "space_group": "Cmmm", "property": "effective masses", "method": {"name": "r²SCAN+rVV10 without spin–orbit coupling or phonons, as the bare bands' conductivity masses, averaged over each edge's carriers at 300 K", "program": "The DFT code and BoltzTraP2 26.3.1", "known_error": "Without spin–orbit coupling, masses in compounds of Tl, Pb, Bi, Po or At can be far off, and in our tests on two lead chalcogenides were about four times the measured ones or more."}, "notes": ["A carrier's mass is the harmonic mean over directions.", "The distance to the next band is the least at one k-point, among the states within 0.1 eV of the edge.", "Spin–orbit coupling on its heavy atoms can change the masses markedly.", "The remaining notes are on the crystal's structure and ground state.", "Without spin–orbit coupling, the gap in r²SCAN+rVV10 of a halide of Tl or Pb is typically about 10% too narrow.", "With spin–orbit coupling a gap in r²SCAN+rVV10 is usually too narrow, so it needn't be nearer the real one than the gap without."], "values": {"electron_mass_mₑ": 0.37, "electron_masses_by_direction_mₑ": {"along b": 0.35, "along a": 0.38, "along c": 0.38}, "electron_density_of_states_mass_mₑ": 0.55, "effective_density_of_conduction_states_at_300_K_per_cm3": 1e+19, "conduction_bottom_at": "Γ", "distance_to_the_next_conduction_band_eV": 0.29, "hole_mass_mₑ": 0.41, "hole_masses_by_direction_mₑ": {"along c": 0.3, "along a": 0.35, "along b": 0.8}, "hole_density_of_states_mass_mₑ": 0.44, "effective_density_of_valence_states_at_300_K_per_cm3": 7.2e+18, "valence_top_at": "Γ", "distance_to_the_next_valence_band_eV": 0.11}, "structure": {"cell": {"a": 9.13, "b": 13.045, "c": 4.651}, "sites": [["Tl", "4g", 0.229, 0, 0], ["Tl", "4j", 0, 0.2402, 0.5], ["I", "2c", 0.5, 0, 0.5], ["Cl", "2d", 0, 0, 0.5], ["Cl", "4e", 0.25, 0.25, 0]], "relaxed_in": "r²SCAN+rVV10", "starting_structure": "a calculated one from the Alexandria database"}, "ground_state": {"method": "r²SCAN+rVV10", "program": "dft", "energy_above_hull_meV_per_atom": 50, "magnetic_order": "none"}, "run_times": {"this_property": ["r²SCAN+rVV10 single point with band energies (8 atoms, 32 k-points, bands at 48 k-points): 14 s on 4 vCPUs (Intel Xeon).", "r²SCAN+rVV10 single point with band energies, 5 runs (8 atoms, 32 k-points): from 7 s (bands at 96 k-points) to 15 s (bands at 320 k-points) on 16 vCPUs (Intel Xeon), summing to 51 s.", "BoltzTraP2, band interpolation and Boltzmann transport (8 atoms, 4 bands, 491 irreducible k-points): 13 s on 4 vCPUs (Intel Xeon).", "Together these used 15 vCPU-minutes."]}}